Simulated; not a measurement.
{"formula": "Ca5Al2Sb6", "space_group": "Pbam", "property": "point defect", "of": {"defect": "interstitial H"}, "method": {"name": "r²SCAN+rVV10 supercell at one k-point, searched from several starting structures in PBEsol, corrected for its size, and set against HSE06's band edges", "program": "VASP 6.6.1, with our DFT code for the band edges and the permittivity, and pydefect 0.10.1 for the correction", "known_error": "Hydrogen's levels were 0.07 eV from measured ones on average in eight semiconductors; formation energies were 0.5 eV off for Schottky and Frenkel pairs, nearly all in halides, and a like calculation of neutral oxygen vacancies was 0.8 eV off."}, "notes": ["Charges from +1 to −1 were calculated, in a supercell of 78 atoms whose images lie 12.0 Å apart. There, at one mean-value k-point, away from Γ, VASP relaxed twelve defect structures with PBEsol, and then, with r²SCAN+rVV10, the best at each charge that the defect held. A relaxation stops, often at its first step in the second functional, once it is predicted to gain under 4 meV more in the first or 8 meV in the second, and that gain is counted. One that runs out of steps may have up to 50 meV left. The size correction (after Kumagai and Oba) uses a static permittivity of 15.3 to 18.9 by axis, from our DFT code's perturbation theory with r²SCAN. That functional gives this crystal a direct gap of only 0.39 eV, so the permittivity is a rough one, from a coarse k-mesh that avoids the points of high symmetry.", "H₂ is taken as no richer than at 1000 K and 1 bar, and all else is at 0 K."], "caution": "Some of these results are doubtful; see the notes after them.", "structure": {"cell": {"a": 12.033, "b": 14.018, "c": 4.456}, "sites": [["Ca", "2a", 0, 0, 0], ["Ca", "4g", 0.0922, 0.2477, 0], ["Ca", "4g", 0.1742, 0.513, 0], ["Al", "4h", 0.169, 0.7117, 0.5], ["Sb", "4g", 0.1612, 0.8212, 0], ["Sb", "4h", 0.0241, 0.4002, 0.5], ["Sb", "4h", 0.1562, 0.0939, 0.5]], "relaxed_in": "r²SCAN+rVV10", "starting_structure": "a calculated one from the Materials Project"}, "values": {"host_band_gap_eV": 0.63, "stable_charges": [1, -1], "further_charges_may_be_stable": true, "transition_levels": [{"charges": "+1/-1", "above_valence_band_eV": 0.08, "below_conduction_band_eV": 0.55}], "formation_energy_with_fermi_level_at_valence_band_top_eV": {"+1": 1.41, "-1": 1.57}, "formation_energy_with_fermi_level_in_mid_gap_eV": 1.26, "growth_for_these_energies": {"favours_the_defect": "most", "chemical_potentials_from_elements_at_0_K_eV": {"H": -0.71}, "in_equilibrium_with": ["H₂ gas at 1000 K and 1 bar"]}}, "ground_state": {"method": "r²SCAN+rVV10", "program": "our DFT code", "energy_above_hull_meV_per_atom": 0, "magnetic_order": "none"}, "notes_on_the_results": {"notes": ["Aligned by the mean electrostatic potential, HSE06's valence-band top lies 0.15 eV below r²SCAN+rVV10's, and its conduction-band bottom 0.12 eV above r²SCAN+rVV10's, whose gap is 0.36 eV with the supercell's settings. These values leave out spin–orbit coupling, which narrows the ground state's gap by 0.06 eV. Unless it is said below, a deep level stays put while those edges move, so its depth changes by that edge's shift.", "The level (+1/−1) takes more than one electron at once, but there the charge 0 lies 0.06 eV higher by a hydrogen-like estimate, so near that a negative U isn't shown.", "At a charge of +1, it has 1 Sb at 1.78 Å. At a charge of −1, it has 1 Al at 1.87 Å and 1 Sb at 2.20 Å.", "The level (+1/−1) lies so near the valence-band top that the charge +1 may not be stable. Only its likeliest places were calculated, so a lower one may have been missed. Only the nearest neighbours are listed, so longer bonds may be left out.", "The remaining notes are on the crystal's structure and ground state.", "The ground state's band edges weren't searched for again with spin–orbit coupling, so its gap with that may be too wide.", "In r²SCAN+rVV10, a gap as narrow as this crystal's is often half the real one, or less."]}, "run_times": {"this_property": ["Our DFT code, r²SCAN single point, 2 runs (26 atoms): 22 s (12 k-points) and 56 s (81 k-points) on 4 vCPUs (Intel Xeon).", "Our DFT code, r²SCAN single point with band energies (26 atoms, 40 k-points, bands at 71 k-points): 4 s on one H100 GPU.", "Our DFT code, r²SCAN single point with band energies, 2 runs (26 atoms, 40 k-points): 28 s (bands at 12 k-points) and 73 s (bands at 7 k-points) on 4 vCPUs.", "Our DFT code, HSE06 single point with band energies (26 atoms, 12 k-points, bands at 2 k-points): 4.8 min on 32 vCPUs (Intel Xeon).", "Our DFT code, r²SCAN single point with band energies (26 atoms, 32 k-points, bands at 4 k-points): 11 s on 16 vCPUs (Intel Xeon).", "Our DFT code, r²SCAN DFPT permittivity and Born charges with their ground state (26 atoms, 12 k-points): 5.2 min on 16 vCPUs (AMD EPYC).", "Our DFT code, r²SCAN DFPT Γ-point phonons with their ground state (26 atoms, 12 k-points): 36 min on 16 vCPUs (Intel Xeon).", "pydefect, finite-size charge corrections, 12 runs: 2 to 3 s each on 4 vCPUs, summing to 27 s.", "Its runs, timed or not, include those on the perfect crystal, and any on an element, but not those behind its hull of competing phases."]}}